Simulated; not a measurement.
{"formula": "Sr4NiRe2O12", "space_group": "R-3m", "property": "dielectric response", "method": {"name": "r²SCAN+U (U = 2.4 eV on Ni) finite displacements for the vibrations and the Born charges, by forces and Berry phases, and HSE06 perturbation theory for the electronic permittivity, at 0 K, in its magnetic order", "program": "dft", "known_error": "In our tests of this method on magnetic insulators in which HSE06 gave a value, most of them with a U, the electronic permittivity was typically 5% from the measured one (12 crystals, whose mean errors reached 10%), and the static one typically 7% (15, many measured at room temperature, whose mean errors reached 21%)."}, "notes": ["Perturbation theory here doesn't take r²SCAN with spin, so the electronic permittivity is HSE06's, on the same structure.", "The indices and the reflectance, at normal incidence, hold well below the gap and above the vibrations, and the polarisability is by Clausius and Mossotti's relation. A single permittivity is a mean over directions, and the single index and the reflectance follow from the mean electronic permittivity. The principal indices are listed lowest first, and the birefringence is their spread.", "Tensors have x along a and y in the plane of a and b, and a Born tensor is that of the atom at its site's listed position, with a row for each direction of the field. An element's sites are numbered in the structure's order.", "The listed frequencies are harmonic, at Γ and transverse, with each degenerate set given once, and a negative one is imaginary. Stability away from Γ wasn't calculated.", "The values leave out spin–orbit coupling.", "The remaining notes are on the crystal's structure and ground state.", "In our tests on oxides of divalent Mn or Ni, the gap in r²SCAN with a U was mostly too narrow, by up to 1.8 eV.", "With spin–orbit coupling a gap in r²SCAN+U is usually too narrow, so it needn't be nearer the real one than the gap without.", "r²SCAN+U can choose the wrong magnetic order, or give one to a crystal that really has none."], "caution": "The crystal's structure or ground state is in some doubt; see the notes after the results.", "structure": {"cell": {"a": 5.525, "c": 26.781}, "sites": [["Sr", "6c", 0, 0, 0.1319], ["Sr", "6c", 0, 0, 0.292], ["Ni", "3a", 0, 0, 0], ["Re", "6c", 0, 0, 0.4206], ["O", "18h", 0.1594, 0.8406, 0.6231], ["O", "18h", 0.1622, 0.8378, 0.4563]], "relaxed_in": "r²SCAN+U (U = 2.4 eV on Ni)", "starting_structure": "a calculated one from the Open Quantum Materials Database"}, "values": {"static_permittivity": null, "electronic_permittivity": 4.52, "ionic_permittivity": null, "refractive_index": 2.13, "principal_refractive_indices": [2.113, 2.132, 2.132], "birefringence": 0.019, "reflectance_below_the_gap": 0.13, "electronic_polarisability_Å3_per_formula_unit": 30.4, "static_permittivity_tensor": null, "electronic_permittivity_tensor": [[4.54, 0, 0], [0, 4.54, 0], [0, 0, 4.46]], "born_charges_e": [{"site": "Sr1", "mean": 2.92, "tensor": [[2.91, 0, 0], [0, 2.91, 0], [0, 0, 2.93]]}, {"site": "Sr2", "mean": 2.55, "tensor": [[2.65, 0, 0], [0, 2.65, 0], [0, 0, 2.36]]}, {"site": "Ni", "mean": 2.5, "tensor": [[2.56, 0, 0], [0, 2.56, 0], [0, 0, 2.37]]}, {"site": "Re", "mean": 7.48, "tensor": [[7.66, 0, 0], [0, 7.66, 0], [0, 0, 7.11]]}, {"site": "O1", "mean": -2.47, "tensor": [[-2.95, 0.74, -1.05], [0.74, -2.09, 0.61], [-0.91, 0.52, -2.37]]}, {"site": "O2", "mean": -2.26, "tensor": [[-2.72, 0.7, -0.65], [0.7, -1.91, 0.38], [-1.13, 0.65, -2.16]]}], "infrared_active_frequencies_cm-1": [97, 107, 120, 123, 145, 250, 251, 266, 314, 324, 448, 461, 639, 667, 697, 859], "permittivity_that_each_adds": null, "other_optical_frequencies_cm-1": [-99, -35, 96, 96, 112, 121, 131, 137, 159, 194, 242, 249, 335, 432, 454, 461, 592, 683, 794, 867], "highest_polar_longitudinal_frequency_cm-1": 866}, "ground_state": {"method": "r²SCAN+U", "program": "dft", "energy_above_hull_meV_per_atom": 0, "magnetic_order": "ferromagnetic", "kind_of_order_is_decided_in_this_method": false}, "notes_on_the_results": {"notes": ["The static permittivity is too unsure to count as a result. A vibration at Γ is imaginary, at 99i cm⁻¹, so in r²SCAN+U the crystal would distort, unless zero-point motion or heat holds it. The ions' response holds only at a minimum. Moving the atoms along the vibration at 99i cm⁻¹ would lower the space group to R-3. As calculated, the static permittivity would be 25.7 in the plane of a and b and 21.3 along c, with a mean of 24.2.", "The lowest optical vibration's kinetic energy is 100% O, and the highest one's 100% O.", "By site, the lowest vibration's kinetic energy is 52% O2 and 48% O1.", "The structure's symmetry forbids piezoelectricity.", "For comparison, the crystal was relaxed again and calculated wholly in PBEsol, with a U of 6.2 eV on Ni. Its volume there is 1.3% smaller. Its gap on the k-mesh is then 2.04 eV. That gives a mean electronic permittivity of 5.29 and no firm static one, with the lowest vibration at 115i cm⁻¹. That relaxation, and any run in PBEsol with phonons or Berry phases, count in this record's times, but not in its values.", "The remaining notes are on the crystal's structure and ground state.", "The magnetic order is undecided, since the lowest states are too close to rank with confidence."]}, "run_times": {"this_property": ["r²SCAN+U finite-difference Γ-point phonons with their ground state (19 atoms, 64 k-points, spin-polarised): 2.3 min on 16 vCPUs (AMD EPYC).", "r²SCAN+U single point with Berry-phase polarisation, 16 runs (19 atoms, 6×6×6 k-mesh, spin-polarised): 14 to 67 s each on 16 vCPUs (AMD EPYC), summing to 9.7 min.", "HSE06 single point (19 atoms, 25 k-points, spin-polarised): 24 s on 16 vCPUs (AMD EPYC).", "HSE06 DFPT permittivity and Born charges with their ground state (19 atoms, 25 k-points, further k-points of its own for the field's response, spin-polarised): 5.5 min on 32 vCPUs (AMD EPYC).", "PBEsol+U single point, 2 runs (19 atoms, spin-polarised): 10 s (49 k-points) and 19 s (196 k-points) on 4 vCPUs (AMD EPYC).", "PBEsol+U relaxation (19 atoms, 49 k-points, spin-polarised, 6 steps): 16 s on 4 vCPUs (AMD EPYC).", "PBEsol+U single point with band energies, 3 runs (19 atoms, 196 k-points, spin-polarised): from 11 s (bands at 36 k-points) to 12 s (bands at 11 k-points) on 16 vCPUs (AMD EPYC), summing to 34 s.", "PBEsol+U DFPT Γ-point phonons, permittivity and Born charges with their ground state (19 atoms, 64 k-points, further k-points of its own for the field's response, spin-polarised): 82 s on 16 vCPUs (AMD EPYC).", "Together these used 6.8 vCPU-hours."]}}